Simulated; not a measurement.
{"formula": "Cs2AcPuS4", "space_group": "P2/m", "property": "Bader charges", "method": {"name": "r²SCAN+rVV10, with Bader's analysis of the density", "program": "our DFT code", "known_error": "In our tests on over 100 crystals, our DFT code's and VASP's mean charges of an element differed by 0.01 e in the median, and by about 0.3 e at most, in perchlorates, where our DFT code's match a calculation with all the electrons."}, "notes": ["A Bader charge is not an oxidation state: in a salt it's usually smaller, and in an alloy it also counts how the atoms share the space.", "Our own script averages the atoms' charges, and gives any maximum of the density on a bond between two like atoms of a non-metal or metalloid to those atoms.", "The values leave out spin–orbit coupling.", "The remaining notes are on the crystal's structure and ground state.", "A partly filled 5f shell has several states in r²SCAN, and a calculation can end in one that is up to 0.1 eV per atom above the lowest, with another gap and another ranking of the magnetic orders.", "r²SCAN puts the filled 5f levels of plutonium too high and the empty ones too low, so the real gap may be much wider than r²SCAN's.", "With spin–orbit coupling a gap in r²SCAN+rVV10 is usually too narrow, so it needn't be nearer the real one than the gap without.", "r²SCAN+rVV10 can choose the wrong magnetic order, or give one to a crystal that really has none."], "caution": "The crystal's structure or ground state is in some doubt; see the notes after the results.", "values": {"mean_charges_e": {"Cs": 0.79, "Ac": 2.05, "Pu": 1.85, "S": -1.37}, "mean_basin_volumes_Å3": {"Cs": 37.9, "Ac": 25.0, "Pu": 21.6, "S": 34.3}}, "structure": {"cell": {"a": 7.462, "b": 4.332, "c": 8.408, "beta": 107.23}, "sites": [["Cs", "1a", 0, 0, 0], ["Cs", "1e", 0.5, 0.5, 0], ["Ac", "1f", 0, 0.5, 0.5], ["Pu", "1g", 0.5, 0, 0.5], ["S", "2m", 0.2441, 0, 0.6926], ["S", "2n", 0.2852, 0.5, 0.3143]], "relaxed_in": "r²SCAN+rVV10", "starting_structure": "a calculated one from the Alexandria database"}, "ground_state": {"method": "r²SCAN+rVV10", "program": "our DFT code", "energy_above_hull_meV_per_atom": 14, "magnetic_order": "ferromagnetic", "kind_of_order_is_decided_in_this_method": false}, "notes_on_the_results": {"notes": ["The remaining notes are on the crystal's structure and ground state.", "The ground state's moments on plutonium are the spins alone, without the orbital moments that spin–orbit coupling brings. The real moments on plutonium, and their order, may be quite different, or they may vanish.", "The magnetic order is undecided, since the lowest states are too close to rank with confidence."]}, "run_times": {"this_property": ["Our DFT code, r²SCAN+rVV10 single point with Bader charges (8 atoms, 160 k-points, spin-polarised): 52 s on 16 vCPUs (Intel Xeon)."]}}